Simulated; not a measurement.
{"material": "amorphous Ni₅₀B₃₅W₁₅", "nominal_atomic_percent": {"B": 35.0, "Ni": 50.0, "W": 15.0}, "how_its_cells_were_made": "The learned potential PET-MAD-S 1.6 cooled 6 melts of about 100 atoms (starting temperature 3500 to 4100 K) at 96 to 110 K/ps, with its pressure corrected to DFT's, to 45% of their starting temperature, and then to 300 K in a few ps. VASP, in r²SCAN at one k-point, without spin, then relaxed each glass's atoms and volume at 0 K. So fast a quench leaves more disorder than a real glass has, and the composition may really crystallise or unmix.", "cell": "Number 2 of 6. One cell's values scatter about the glass's.", "atoms_in_the_cell": {"B": 36, "Ni": 51, "W": 15}, "structure": {"method": "A learned potential's quench, relaxed in r²SCAN by VASP.", "cubic_cell_side_angstrom": 9.941, "positions_angstrom": {"B": [[2.54, 9.79, 1.5], [7.22, 3.05, 9.5], [0.87, 9.3, 2.09], [9.66, 7.95, 7.23], [8.8, 1.34, 2.25], [2.45, 7.03, 9.47], [4.42, 0.6, 8.73], [0.68, 4.22, 4.19], [8.75, 5.49, 0.9], [8.07, 1.99, 3.82], [5.17, 6.46, 7.03], [3.89, 5.53, 2.56], [9.34, 0.63, 9.34], [8.48, 5.89, 5.77], [1.54, 3.93, 0.52], [3.56, 5.02, 4.25], [6.67, 6.86, 7.99], [6.72, 3.57, 7.87], [6.08, 2.3, 0.98], [0.32, 5.12, 8.02], [9.0, 7.56, 0.18], [3.07, 1.52, 1.96], [4.22, 9.13, 5.76], [1.74, 2.69, 9.02], [7.05, 9.57, 7.11], [7.93, 8.65, 4.48], [8.6, 5.42, 2.77], [5.76, 7.09, 3.11], [1.67, 6.84, 5.68], [4.56, 5.54, 5.63], [3.29, 1.7, 3.86], [4.33, 4.59, 9.45], [5.39, 2.61, 7.1], [6.31, 2.35, 4.03], [0.83, 0.48, 5.29], [5.76, 8.92, 0.95]], "Ni": [[7.69, 7.65, 6.44], [4.2, 6.5, 8.75], [4.86, 0.61, 4.38], [2.82, 0.62, 5.65], [2.96, 5.32, 0.83], [2.65, 0.82, 9.56], [4.91, 6.8, 1.23], [7.15, 8.29, 2.41], [3.23, 9.35, 7.71], [8.75, 6.47, 8.39], [1.38, 6.74, 7.73], [9.91, 2.63, 3.28], [9.71, 7.51, 5.0], [7.95, 1.51, 0.43], [5.17, 4.29, 1.32], [9.35, 9.86, 3.72], [4.71, 0.81, 0.91], [4.87, 2.39, 2.69], [8.45, 4.29, 4.45], [7.0, 5.99, 1.79], [3.49, 7.34, 6.34], [6.61, 5.41, 6.23], [3.29, 2.29, 7.6], [8.54, 4.23, 7.14], [4.54, 8.87, 2.55], [4.0, 6.95, 3.99], [6.82, 3.01, 5.8], [0.98, 3.41, 7.27], [1.73, 2.64, 5.08], [8.94, 9.46, 1.19], [6.26, 0.02, 9.15], [5.91, 8.41, 4.71], [9.04, 9.61, 6.17], [5.29, 2.53, 9.09], [1.65, 5.94, 3.89], [0.63, 6.07, 0.06], [1.32, 8.75, 6.48], [3.92, 8.65, 9.94], [7.19, 0.65, 5.14], [6.97, 7.69, 9.88], [8.55, 8.95, 8.52], [2.66, 4.94, 6.1], [4.72, 4.44, 7.48], [5.27, 0.72, 6.86], [0.35, 5.27, 5.86], [7.62, 6.61, 4.12], [1.64, 0.89, 3.28], [3.28, 2.93, 0.45], [2.42, 4.64, 8.64], [0.39, 4.64, 2.03], [5.48, 8.36, 7.42]], "W": [[6.73, 0.65, 2.57], [2.36, 7.46, 1.8], [0.71, 1.69, 0.94], [1.97, 8.55, 4.09], [2.57, 3.62, 2.86], [7.88, 1.58, 7.77], [0.87, 0.94, 7.77], [6.6, 5.17, 9.37], [9.68, 7.34, 2.35], [7.62, 3.51, 2.04], [9.36, 2.22, 5.75], [5.83, 4.74, 3.78], [4.28, 3.11, 5.22], [9.39, 3.66, 9.54], [1.07, 8.79, 9.69]]}}, "density": {"method": "The volume that VASP's r²SCAN gave after the learned potential's quench.", "known_error": "Against 31 measured amorphous metals it was 3% high on average, and its root-mean-square error in a change was 9%.", "g_per_cm3": 10.4}, "resistivity": {"method": "Calculated by the Kubo–Greenwood formula, in r²SCAN without spin, by our plane-wave PAW DFT code, at 500 eV on a shifted 3×3×3 mesh. The formula's delta function is broadened to a half-width of 0.1 eV at 1/e of its height. The conductivity is averaged over the axes. The structure is VASP's relaxed one, with no thermal motion, so the temperature enters only by the Fermi function. Spin–orbit coupling, localisation beyond the cell, and a real sample's impurities, voids and surfaces are left out.", "known_error": "It narrowly missed our bar on 93 measured amorphous metals with under 40% of Mn, Fe and Co. It was about 10% low on average, and the root-mean-square error of the logarithm was 26% (32% among films), against 53% for one constant. By a split made afterwards, the 71 that are based on transition metals give 21% against 28%, with 83% of clearly different pairs in the right order, where our bar is 85%. All ten that measure over 300 µΩ cm came out at 0.4 to 0.7 of that. Only one of the 93 held nitrogen, and none was a boride or phosphide of an early transition metal.", "cautions": ["Some of these results are doubtful; see the notes after them."], "at_300_k_microohm_cm": 184.0, "at_other_broadenings_microohm_cm": {"0.05 eV": 223.0, "0.2 eV": 165.0, "0.4 eV": 163.0}, "notes_on_the_results": {"cautions": ["Halving or doubling the broadening changes it by over a fifth, so it isn't converged.", "Among the checked alloys that were calculated at 100 to 200 µΩ cm, one constant did as well as this method (22%), so a small difference from another such alloy may not be real."]}}, "density_of_states": {"method": "Our sums over the same levels, in r²SCAN without spin, by our plane-wave PAW DFT code, each broadened by exp(−x²/s²) with s = 0.15 eV, and counting both spins.", "known_error": "It wasn't checked against measurements. A measured Sommerfeld coefficient is larger than the bare one, by the electrons' coupling to vibrations and spins.", "at_the_fermi_level_per_ev_and_atom": 0.49}, "run_times": ["r²SCAN ground state and Kubo–Greenwood sums in our DFT code (102 atoms): 110 s on 16 vCPUs (AMD EPYC)."]}